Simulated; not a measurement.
{"formula": "LaMgON", "space_group": "Pmc2_1", "property": "relaxed structure and formation energy", "method": {"name": "r²SCAN", "program": "dft", "known_error": "On compounds other than oxides and halides in our tests, it missed measured formation enthalpies by 0.06 eV per atom and volumes by 1.6% on average. Its competing phases and elements may have used any of our builds. Put on one zero, their energies agreed within 0.13 meV per atom in nine of ten, but about one magnetic run in fifty ended in another state."}, "notes": ["A learned potential took the relaxation's first steps, and DFT finished it. No distortion of lower symmetry was looked for, except any that an order of spins or orbitals brings, so the crystal may be unstable against one.", "The hull is built from a list of measured and predicted phases of these elements, in the same method. Most of those were relaxed by a learned potential and then loosely by DFT, which in a few left the potential's cell as it was.", "Our list of phases has no other structure of this formula, so none was compared.", "The gap in r²SCAN is typically 20 to 30% too narrow, by our tests."], "structure": {"cell": {"a": 3.982, "b": 6.023, "c": 5.467}, "sites": [["La", "2a", 0, 0.2115, 0], ["Mg", "2b", 0.5, 0.3159, 0.4831], ["O", "2b", 0.5, 0.379, 0.1256], ["N", "2a", 0, 0.1822, 0.5398]], "relaxed_in": "r²SCAN", "before_relaxation": {"source": "a calculated one from the Open Quantum Materials Database", "space_group": "Pmc2_1", "cell": {"a": 3.912, "b": 6.103, "c": 5.462}, "sites": [["La", "2a", 0, 0.2068, 0], ["Mg", "2b", 0.5, 0.3175, 0.4865], ["O", "2b", 0.5, 0.3796, 0.1269], ["N", "2a", 0, 0.1786, 0.5467]]}}, "values": {"formation_energy_eV_per_atom": -2.105, "energy_above_hull_meV_per_atom": 147, "cohesive_energy_eV_per_atom": 5.42, "band_gap_eV": 1.35, "gap_is_direct": false, "least_direct_gap_eV": 1.49, "density_g_per_cm3": 4.89, "volume_Å3_per_atom": 16.39, "magnetic_order": "none", "dimensions_of_bonding": 3, "is_polar": true, "nearest_neighbours_Å": {"Mg–O": 1.99, "Mg–N": 2.17, "La–O": 2.33}, "neighbours": {"La": "2 O at 2.33 Å and 3 N (1 at 2.38, 1 at 2.52 and 1 at 2.96 Å) [distorted LaO₂N₃ trigonal bipyramid; 1 more N at 3.66 Å]", "Mg": "2 O at 1.99 and 2.00 Å and 2 N at 2.17 Å [MgO₂N₂, with angles of 102, 107 and 133°]", "O": "2 Mg at 1.99 and 2.00 Å (124° apart) and 2 La at 2.33 Å", "N": "2 Mg at 2.17 Å and 3 La (1 at 2.38, 1 at 2.52 and 1 at 2.96 Å)"}, "shortest_distances_of_other_pairs_Å": {"La–Mg": 3.37, "Mg–Mg": 3.52, "La–La": 3.74}, "lowest_mixture_of_other_formulas": [{"formula": "LaN", "space_group": "I4mm", "share_of_atoms": 0.5, "formation_energy_eV_per_atom": -1.531, "structure_is_from": "our own calculations"}, {"formula": "MgO", "space_group": "Fm-3m", "share_of_atoms": 0.5, "formation_energy_eV_per_atom": -2.973, "structure_is_from": "the Materials Project"}], "energy_above_that_mixture_meV_per_atom": 147}, "notes_on_the_results": {"notes": ["Through its 2 O and 3 N, La shares edges with 2 La and 2 Mg, and corners with 4 La (La–O/N–La 117 to 173°) and 6 Mg. Through its 2 O and 2 N, Mg shares edges with 2 La, and corners with 6 La and 4 Mg (Mg–O/N–Mg 124 to 133°).", "The formation energy is relative to double hcp La, hcp Mg, O₂ molecules and N₂ molecules.", "The LaN in the mixture lies 12 meV per atom below a measured form, which is in space group Fm-3m (COD 1537959).", "No moments survive from a start with parallel spins.", "The band gap is indirect, from the zone-boundary point k = (0.5, 0, 0) to Γ. The least direct gap lies at Γ. Here k is in the reciprocal axes of the conventional cell."]}, "run_times": {"relaxation_and_ground_state": ["The learned potential PET-MAD, first guess at the structure, which DFT may not use (8 atoms): 11 s on 4 vCPUs (AMD EPYC).", "r²SCAN single point, 2 runs (8 atoms): 11 s (72 k-points, spin-polarised) and 16 s (280 k-points) on 4 vCPUs (AMD EPYC).", "r²SCAN relaxation (8 atoms, 72 k-points, 6 steps): 13 s on 4 vCPUs (AMD EPYC).", "r²SCAN single point with band energies, 2 runs (8 atoms, 72 k-points): 8 s (bands at 12 k-points) and 14 s (bands at 112 k-points) on 4 vCPUs (AMD EPYC).", "Together these used 4.9 vCPU-minutes."]}}